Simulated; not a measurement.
{"formula": "(NH4)2S", "space_group": "Fm-3m", "property": "refractive index and optical absorption", "method": {"name": "r²SCAN+rVV10 by independent particles, moved to HSE06's gap, without excitons, local fields, phonons or spin–orbit coupling", "program": "dft", "known_error": "In our tests on three crystals of molecules or rare-gas atoms the refractive index was 6 to 9% too high, partly because their relaxed cells are denser than the measured ones."}, "notes": ["The onsets rest on HSE06's gap, which is too narrow in such crystals, and leave out excitons, which lower a real edge and so take back much of that error, or reverse it. In our two tests, that gap lay 0.3 and 0.4 eV above the measured edge of absorption.", "The remaining notes are on the crystal's structure and ground state.", "In a crystal of molecules, the gap in r²SCAN+rVV10 was typically 35 to 45% narrower than by G₀W₀ in our tests."], "values": {"refractive_index_at_long_wavelengths": 1.73, "electronic_permittivity": 2.98, "refractive_index_at_589_nm": 1.76, "abbe_number": 28, "onset_of_direct_absorption_at_1_per_μm_eV": 5.01, "onset_above_band_gap_eV": 0.48, "onset_of_direct_absorption_at_10_per_μm_eV": 5.37, "direct_absorption_at_589_nm_per_μm": 0, "efficiency_of_an_ideal_solar_cell_0.5_μm_thick_by_direct_absorption_percent": 0.0}, "structure": {"cell": {"a": 7.512}, "sites": [["N", "8c", 0.25, 0.25, 0.25], ["H", "32f", 0.1694, 0.1694, 0.1694], ["S", "4a", 0, 0, 0]], "relaxed_in": "r²SCAN+rVV10", "starting_structure": "a calculated one from the Open Quantum Materials Database"}, "ground_state": {"method": "r²SCAN+rVV10", "program": "dft", "energy_above_hull_meV_per_atom": 0, "magnetic_order": "none"}, "notes_on_the_results": {"notes": ["Every transition is moved up by 0.88 eV, which makes the least direct gap 5.01 eV, as in HSE06. The band gap in HSE06 is 4.53 eV, and without phonons nothing is absorbed between the two.", "The transition across r²SCAN+rVV10's least direct gap, at Γ, is allowed: its Kane energy 2|p|²/m is 6.23 eV, as a mean over polarisations. That is summed over the 3 transitions within about 0.03 eV of the lowest.", "Up to 12 eV, the mean ε₂, smoothed by 0.1 eV, has peaks of 3.7 at 6.2 eV, 6.3 at 7.4 eV and 8.4 at 9.4 eV.", "The remaining notes are on the crystal's structure and ground state.", "The crystal's relaxation began in space group I4/mmm with 11 atoms in the primitive cell, and ended within 0.03 Å of the higher symmetry of space group Fm-3m."]}, "run_times": {"this_property": ["HSE06 single point (11 atoms, 4×4×4 k-mesh): 7 s on 16 vCPUs (Intel Xeon).", "r²SCAN+rVV10 single point with independent-particle optics (11 atoms, 6×6×6 k-mesh, 39 bands, k·p interpolation between the k-points): 10 s on 4 vCPUs (Intel Xeon).", "r²SCAN+rVV10 single point with independent-particle optics (11 atoms, 6×6×6 k-mesh, 1 k-point for the optics, 18 empty bands): 6 s on 4 vCPUs (Intel Xeon).", "Together these used 2.9 vCPU-minutes."]}}